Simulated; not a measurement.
{"material": "Ti₅Si₃ on BP(001)", "family": "semiconductors under one contact", "design": {"semiconductor": "BP", "face": "(001)", "contact": "Ti5Si3"}, "name": "Ti₅Si₃ on BP(001)", "semiconductor": "BP", "semiconductor_face": "(001)", "contact": "Ti5Si3", "contact_structure": "Mn₅Si₃ type", "contact_space_group": "P6_3/mcm", "spin": "none, so any magnetic order is left out", "terminating_element": null, "segregated_element": null, "method": "Periodic cells of alternating semiconductor and contact, each with two interfaces and its own orientation of the contact, which takes the strain. The learned potential PET-MAD chose each cell's endings and arrangement. Our DFT code then relaxed all but the semiconductor's middle in r²SCAN (PAW, 480 eV). A barrier joins r²SCAN's Fermi level to the bulk's HSE06 band edges through the electrostatic potential in that middle, with spin–orbit coupling in the valence edge. It and the interface energy are means of the cell's two interfaces. The interface energy is against the bulk semiconductor and the strained contact, whose strain energy is the learned potential's, at the chemical potentials given, and against the pure element for any added atoms. A relaxation has settled once its forces are under 0.12 eV/Å and the next step promises under 0.03 eV, or once they are under 0.35 eV/Å and two steps have gained under 0.03 eV.", "check_against_measurements": {"summary": "The calculated electron barriers were compared with 84 published values, for cleanly laid metals and a few silicides on 16 semiconductors, and their difference between two semiconductors under one contact was 0.42 eV off (root mean square), or 0.38 eV without two partly finished cases. Diamond, SiC, GaN and ZnO were then set aside, as their barriers had been 0.6 to 1.2 eV off in separate checks of changing the contact, and on the other eleven it was 0.30 eV off, against 0.58 eV for predicting none, with barriers that were 0.16 eV too low on average, and nearly 0.4 eV on ZnS, ZnTe and CdTe. The difference between two contacts on one III–V crystal was worse than predicting none, and so was that between two nitrides or other such compounds on Si or Ge. On Ge, counting a later comparison, six of the seven contacts that were calculated under 0.35 eV measure 0.49 to 0.60. The ordered alloys, InAs, GaSb, AlSb, AlP, BP, BAs, BeTe, CdSe, the polar faces of CdS, compound contacts on any of these but Si and Ge, hole barriers, interface energies and the effect of changing the face are unchecked.", "properties": {"electron barrier": {"bar": "missed, with an error in a change of 0.42 eV, against a bar of 0.40 and 1.50 for predicting no change, once two partly finished cases are counted", "least_change_taken_as_resolved": "0.45 eV"}}, "failed": {"a barrier's change between two contacts on one III–V crystal": "an error in a change of 0.22 eV, against a bar of 0.40 and 0.17 for predicting no change", "a barrier's change between two nitrides or other such compounds on Si or Ge": "an error in a change of 0.36 eV, against a bar of 0.40 and 0.26 for predicting no change"}}, "notes": ["with one cell, the barrier is that of the arrangement found, and another search could give a different one", "every interface is clean and at 0 K; the search lets the outer 3 to 4 Å of each crystal mix, which for a reactive metal can take up most or all of the contact, as that may be only 11 Å thick", "the search is short and can miss the lowest arrangement, and the barriers have no image lowering or band bending", "the k-mesh is shifted to leave out the zone's centre, so states at a band's very edge aren't sampled; a negative barrier means that the Fermi level lies in the band, and its size is rough", "VASP supplied the band edges' small steps from the k-mesh to the true extrema, and the spin–orbit shift"], "caution": "Some of these results are doubtful; see the notes after them.", "electron_barrier_eV": 0.86, "hole_barrier_eV": 1.09, "hse06_band_gap_eV": 1.95, "interface_energy_J_per_m2": 1.23, "values_are": "means over the cells", "cells_without_a_result": 0, "barrier_standard_error_eV": 0.24, "barrier_standard_error_is": "from the difference between a cell's two interfaces", "chemical_potentials_against_the_elements_eV": {"B": -0.48, "P": -0.48, "Ti": -0.65, "Si": -1.08}, "cells": [{"contact_face": "(10-11)", "contact_strains_percent": [6.5, -5.5], "area_angstrom2": 61.6, "formula": "B53P60Si18Ti34", "electron_barrier_eV": 0.86, "hole_barrier_eV": 1.09, "interface_energy_J_per_m2": 1.23, "rough_electron_barriers_at_the_semiconductors_upper_and_lower_faces_from_the_field_in_its_middle_eV": [0.62, 1.1], "k_mesh": [4, 4, 1], "largest_force_eV_per_angstrom": 0.106, "relaxation_settled": true, "thickest_mixed_layer_angstrom": 0.1, "contact_atoms": 52, "contact_atoms_over_3.6_angstrom_from_the_semiconductors": 30, "structure_from_the_learned_potential": {"lattice_angstrom": [[3.205, 6.409, 0.0], [-6.409, 6.409, 0.0], [1.665, -4.228, 34.613]], "species": ["Si", "Ti", "Ti", "Si", "Ti", "Ti", "Si", "Ti", "Si", "Ti", "Si", "Ti", "Ti", "Ti", "P", "P", "Ti", "P", "P", "P", "P", "B", "B", "B", "B", "B", "P", "P", "P", "P", "P", "P", "B", "B", "B", "B", "B", "B", "P", "P", "P", "P", "P", "P", "B", "B", "B", "B", "B", "B", "P", "P", "P", "P", "P", "P", "B", "B", "B", "B", "B", "B", "P", "P", "P", "P", "P", "P", "B", "B", "B", "B", "B", "B", "P", "P", "P", "P", "P", "P", "B", "B", "B", "B", "B", "B", "P", "P", "P", "P", "P", "P", "B", "B", "B", "B", "B", "B", "P", "P", "P", "P", "P", "P", "B", "B", "B", "B", "B", "B", "P", "P", "P", "P", "P", "P", "B", "B", "B", "B", "B", "B", "P", "P", "P", "P", "P", "P", "Ti", "Ti", "Ti", "Ti", "Si", "Ti", "Si", "Ti", "Si", "Ti", "Ti", "Si", "Ti", "Ti", "Si", "Ti", "Si", "Ti", "Ti", "Si", "Ti", "Si", "Ti", "Ti", "Si", "Ti", "Ti", "Si", "Ti", "Ti", "Si", "Ti", "Si", "Ti", "Ti", "Si", "Ti"], "cartesian_positions_angstrom": [[-1.077, 4.901, -14.217], [0.104, 7.279, -14.201], [1.6, 4.663, -13.937], [-2.033, 11.412, -13.9], [-2.404, 9.054, -13.251], [-0.676, 2.712, -13.074], [2.169, 6.744, -12.711], [-4.797, 7.077, -12.524], [-1.911, 6.766, -12.502], [-3.091, 4.458, -12.441], [-4.744, 9.469, -12.038], [0.018, 5.139, -11.708], [0.126, 8.003, -11.25], [-3.147, 11.285, -11.235], [-1.277, 9.827, -10.669], [-1.312, 3.239, -10.473], [-3.073, 8.206, -10.467], [-4.785, 6.469, -10.18], [1.605, 6.453, -10.171], [-1.502, 6.351, -10.148], [-4.405, 9.935, -9.616], [-3.035, 3.196, -9.243], [0.007, 0.056, -9.045], [-3.172, 6.314, -9.046], [0.124, 3.29, -9.022], [0.063, 6.391, -8.954], [-3.186, 4.725, -8.0], [0.053, 8.053, -7.958], [0.033, 1.655, -7.943], [-3.147, 7.952, -7.956], [-3.321, 11.263, -7.939], [-0.032, 4.816, -7.839], [-1.627, 11.15, -6.878], [-1.564, 8.02, -6.824], [-4.771, 8.012, -6.828], [-1.569, 1.631, -6.803], [-1.637, 4.8, -6.775], [1.569, 4.84, -6.736], [-1.6, 3.209, -5.648], [-1.605, 6.416, -5.671], [-1.603, 9.602, -5.679], [-4.81, 6.388, -5.713], [1.616, 3.199, -5.659], [1.601, 6.439, -5.645], [3.214, 6.41, -4.539], [0.008, 3.202, -4.527], [-0.006, 6.415, -4.526], [-0.004, 9.614, -4.532], [-3.212, 6.409, -4.547], [-3.197, 9.612, -4.531], [0.0, 1.602, -3.399], [0.0, 4.807, -3.399], [0.0, 8.012, -3.399], [-3.205, 4.807, -3.399], [-3.205, 8.012, -3.399], [-3.205, 11.216, -3.399], [-1.602, 11.216, -2.266], [-4.807, 8.012, -2.266], [1.602, 4.807, -2.266], [1.602, 8.012, -2.266], [-1.602, 4.807, -2.266], [-1.602, 8.012, -2.266], [-4.807, 6.409, -1.133], [1.602, 3.205, -1.133], [1.602, 6.409, -1.133], [-1.602, 3.205, -1.133], [-1.602, 6.409, -1.133], [-1.602, 9.614, -1.133], [0.0, 9.614, 0.0], [-3.205, 6.409, 0.0], [-3.205, 9.614, 0.0], [3.205, 6.409, 0.0], [0.0, 3.205, 0.0], [0.0, 6.409, 0.0], [-3.205, 4.807, 1.133], [-3.205, 8.012, 1.133], [-3.205, 11.216, 1.133], [0.0, 1.602, 1.133], [0.0, 4.807, 1.133], [0.0, 8.012, 1.133], [1.602, 8.012, 2.266], [-1.602, 4.807, 2.266], [-1.602, 8.012, 2.266], [-1.602, 11.216, 2.266], [-4.807, 8.012, 2.266], [1.602, 4.807, 2.266], [-1.602, 3.205, 3.399], [-1.602, 6.409, 3.399], [-1.602, 9.614, 3.399], [-4.807, 6.409, 3.399], [1.602, 3.205, 3.399], [1.602, 6.409, 3.399], [3.202, 6.405, 4.539], [0.004, 3.206, 4.53], [0.0, 6.409, 4.535], [0.002, 9.618, 4.53], [-3.204, 6.409, 4.538], [-3.209, 9.612, 4.532], [-0.006, 1.608, 5.66], [0.007, 4.801, 5.67], [0.007, 8.019, 5.658], [-3.202, 4.804, 5.673], [-3.211, 8.017, 5.668], [-3.215, 11.202, 5.676], [-1.591, 8.009, 6.784], [-4.825, 8.017, 6.796], [-1.611, 11.215, 6.805], [-1.59, 4.794, 6.803], [1.602, 8.011, 6.802], [1.596, 4.814, 6.832], [-1.557, 6.41, 7.885], [-4.847, 6.411, 7.908], [-1.601, 9.604, 7.939], [1.568, 3.193, 7.956], [-1.598, 3.186, 7.963], [1.614, 6.443, 7.959], [-3.182, 6.392, 8.908], [-3.239, 9.637, 9.046], [0.006, 6.448, 9.075], [0.024, 9.582, 9.113], [-0.009, 0.039, 9.148], [-0.025, 3.179, 9.161], [-3.266, 7.932, 10.068], [0.025, 4.842, 10.182], [-3.191, 4.928, 10.2], [-3.425, 11.242, 10.242], [0.034, 7.919, 10.416], [-0.04, 1.654, 10.474], [-1.645, 9.657, 10.796], [-1.685, 3.366, 11.296], [-4.88, 6.461, 11.298], [-1.672, 6.41, 11.69], [-3.327, 8.381, 12.291], [1.551, 7.124, 12.434], [0.298, 4.738, 12.445], [-3.282, 10.793, 12.634], [-3.789, 4.64, 12.792], [0.749, 2.394, 13.252], [-1.032, 8.765, 13.49], [-6.002, 6.448, 13.952], [-3.214, 6.709, 14.04], [-1.68, 4.12, 14.202], [-0.526, 6.48, 14.218], [1.558, 4.934, 14.65], [-3.37, 9.194, 14.759], [1.488, 7.77, 15.305], [-1.624, 10.953, 15.408], [0.064, 3.101, 15.824], [-4.818, 7.406, 16.031], [-2.752, 5.799, 16.369], [-1.606, 8.173, 16.385], [-0.034, 5.518, 16.632], [2.723, 5.922, 16.749], [-2.253, 3.586, 17.354], [-4.142, 9.974, 17.304], [0.481, 7.644, 17.917], [0.04, 1.652, 18.012], [-4.825, 5.401, 18.325], [-3.655, 7.767, 18.336], [-1.578, 6.15, 18.665], [-0.016, 4.071, 18.815], [-1.596, 9.048, 19.284], [1.748, 5.815, 19.365], [-3.069, 4.394, 19.965], [-1.554, 2.276, 19.964]]}, "structure_relaxed_in_r2scan": {"lattice_angstrom": [[3.205, 6.409, 0.0], [-6.409, 6.409, 0.0], [1.788, -4.123, 34.615]], "species": ["Si", "Ti", "Ti", "Si", "Ti", "Ti", "Si", "Ti", "Si", "Ti", "Si", "Ti", "Ti", "Ti", "P", "P", "Ti", "P", "P", "P", "P", "B", "B", "B", "B", "B", "P", "P", "P", "P", "P", "P", "B", "B", "B", "B", "B", "B", "P", "P", "P", "P", "P", "P", "B", "B", "B", "B", "B", "B", "P", "P", "P", "P", "P", "P", "B", "B", "B", "B", "B", "B", "P", "P", "P", "P", "P", "P", "B", "B", "B", "B", "B", "B", "P", "P", "P", "P", "P", "P", "B", "B", "B", "B", "B", "B", "P", "P", "P", "P", "P", "P", "B", "B", "B", "B", "B", "B", "P", "P", "P", "P", "P", "P", "B", "B", "B", "B", "B", "B", "P", "P", "P", "P", "P", "P", "B", "B", "B", "B", "B", "B", "P", "P", "P", "P", "P", "P", "Ti", "Ti", "Ti", "Ti", "Si", "Ti", "Si", "Ti", "Si", "Ti", "Ti", "Si", "Ti", "Ti", "Si", "Ti", "Si", "Ti", "Ti", "Si", "Ti", "Si", "Ti", "Ti", "Si", "Ti", "Ti", "Si", "Ti", "Ti", "Si", "Ti", "Si", "Ti", "Ti", "Si", "Ti"], "cartesian_positions_angstrom": [[-1.2, 4.808, -14.174], [0.024, 7.154, -14.214], [1.478, 4.577, -13.966], [-2.105, 11.292, -13.925], [-2.524, 8.94, -13.305], [-0.77, 2.608, -13.105], [2.081, 6.629, -12.693], [-4.896, 6.922, -12.508], [-1.986, 6.668, -12.479], [-3.201, 4.363, -12.441], [-4.826, 9.339, -12.107], [0.016, 5.027, -11.661], [0.092, 7.941, -11.34], [-3.209, 11.174, -11.212], [-1.341, 9.73, -10.63], [-1.444, 3.183, -10.447], [-3.137, 8.123, -10.514], [-4.82, 6.383, -10.168], [1.575, 6.442, -10.127], [-1.526, 6.268, -10.143], [-4.672, 9.824, -9.861], [-3.104, 3.188, -9.225], [-0.011, 0.025, -9.025], [-3.203, 6.303, -9.043], [0.004, 3.242, -9.046], [0.02, 6.371, -8.941], [-3.21, 4.724, -7.977], [0.028, 8.034, -7.943], [0.005, 1.627, -7.93], [-3.171, 7.992, -7.976], [-3.272, 11.234, -7.923], [-0.044, 4.784, -7.847], [-1.627, 11.184, -6.84], [-1.594, 8.015, -6.825], [-4.786, 8.007, -6.832], [-1.594, 1.618, -6.792], [-1.646, 4.79, -6.775], [1.578, 4.814, -6.76], [-1.609, 3.2, -5.645], [-1.606, 6.414, -5.673], [-1.611, 9.605, -5.677], [-4.804, 6.398, -5.693], [1.609, 3.194, -5.667], [1.591, 6.416, -5.652], [3.205, 6.409, -4.54], [0.003, 3.202, -4.529], [-0.01, 6.413, -4.525], [-0.011, 9.613, -4.531], [-3.207, 6.415, -4.54], [-3.208, 9.613, -4.531], [0.0, 1.602, -3.399], [0.0, 4.807, -3.399], [0.0, 8.012, -3.399], [-3.205, 4.807, -3.399], [-3.205, 8.012, -3.399], [-3.205, 11.216, -3.399], [-1.602, 11.216, -2.266], [-4.807, 8.012, -2.266], [1.602, 4.807, -2.266], [1.602, 8.012, -2.266], [-1.602, 4.807, -2.266], [-1.602, 8.012, -2.266], [-4.807, 6.409, -1.133], [1.602, 3.205, -1.133], [1.602, 6.409, -1.133], [-1.602, 3.205, -1.133], [-1.602, 6.409, -1.133], [-1.602, 9.614, -1.133], [0.0, 9.614, 0.0], [-3.205, 6.409, 0.0], [-3.205, 9.614, 0.0], [3.205, 6.409, 0.0], [0.0, 3.205, 0.0], [0.0, 6.409, 0.0], [-3.205, 4.807, 1.133], [-3.205, 8.012, 1.133], [-3.205, 11.216, 1.133], [0.0, 1.602, 1.133], [0.0, 4.807, 1.133], [0.0, 8.012, 1.133], [1.602, 8.012, 2.266], [-1.602, 4.807, 2.266], [-1.602, 8.012, 2.266], [-1.602, 11.216, 2.266], [-4.807, 8.012, 2.266], [1.602, 4.807, 2.266], [-1.602, 3.205, 3.399], [-1.602, 6.409, 3.399], [-1.602, 9.614, 3.399], [-4.807, 6.409, 3.399], [1.602, 3.205, 3.399], [1.602, 6.409, 3.399], [3.202, 6.408, 4.538], [0.002, 3.207, 4.529], [-0.003, 6.408, 4.535], [0.002, 9.618, 4.532], [-3.203, 6.408, 4.539], [-3.207, 9.613, 4.531], [-0.006, 1.611, 5.66], [-0.001, 4.801, 5.672], [0.005, 8.02, 5.658], [-3.204, 4.805, 5.678], [-3.204, 8.016, 5.667], [-3.212, 11.205, 5.672], [-1.586, 8.015, 6.791], [-4.82, 8.017, 6.786], [-1.613, 11.215, 6.81], [-1.596, 4.793, 6.812], [1.6, 8.016, 6.799], [1.596, 4.814, 6.816], [-1.553, 6.416, 7.894], [-4.835, 6.418, 7.911], [-1.602, 9.606, 7.955], [1.571, 3.198, 7.932], [-1.601, 3.179, 7.975], [1.614, 6.437, 7.944], [-3.17, 6.422, 8.926], [-3.268, 9.644, 9.036], [0.023, 6.44, 9.068], [0.023, 9.612, 9.129], [-0.016, 0.045, 9.132], [-0.007, 3.175, 9.138], [-3.351, 7.961, 10.061], [0.056, 4.827, 10.177], [-3.212, 4.96, 10.211], [-3.475, 11.257, 10.239], [-0.011, 7.794, 10.51], [-0.052, 1.655, 10.413], [-1.648, 9.664, 10.775], [-1.782, 3.342, 11.338], [-4.941, 6.486, 11.383], [-1.698, 6.406, 11.768], [-3.319, 8.397, 12.304], [1.54, 7.09, 12.388], [0.288, 4.703, 12.435], [-3.252, 10.805, 12.643], [-3.756, 4.63, 12.741], [0.787, 2.43, 13.371], [-1.026, 8.766, 13.483], [-6.03, 6.455, 13.981], [-3.222, 6.7, 14.054], [-1.691, 4.148, 14.226], [-0.505, 6.492, 14.232], [1.546, 4.906, 14.647], [-3.319, 9.187, 14.764], [1.509, 7.774, 15.32], [-1.597, 10.954, 15.408], [0.043, 3.117, 15.88], [-4.805, 7.423, 16.026], [-2.751, 5.799, 16.394], [-1.557, 8.153, 16.365], [-0.02, 5.549, 16.632], [2.759, 5.916, 16.723], [-2.217, 3.59, 17.389], [-4.129, 9.971, 17.29], [0.49, 7.648, 17.953], [0.082, 1.613, 18.032], [-4.805, 5.407, 18.333], [-3.596, 7.762, 18.303], [-1.548, 6.125, 18.686], [0.034, 4.057, 18.79], [-1.567, 9.042, 19.283], [1.782, 5.809, 19.374], [-3.071, 4.387, 19.977], [-1.51, 2.284, 19.975]]}}], "notes_on_the_results": {"notes": ["in cell 1 the two interfaces together are rich in the semiconductor's anions, as the search could choose among a face's endings and add atoms; a real contact with fewer to draw on could have another barrier", "the chemical potentials given are in the middle of the range that the two crystals allow; the search could add or remove atoms at those, as if from a reservoir, and the interface energy includes what that gained; had the two crystals been their only source, with pure elements left over, the same cells would give about 2.0 J/m², or less if those elements reacted in turn"]}, "run_times": ["structure search with the learned potential PET-MAD (165 atoms): 1,323 s on 16 vCPUs (AMD EPYC).", "r²SCAN relaxation in our DFT code (165 atoms): 418 s on 16 vCPUs (Intel Xeon).", "r²SCAN single point in our DFT code (165 atoms): 596 s on 16 vCPUs (AMD EPYC)."]}